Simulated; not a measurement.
{"what": "The passage of one Rh atom through monolayer 1H-MoSe₂ with a vacancy of one Mo and three of its Se neighbours (cut from the upper face).", "series": ["Metals through monolayer 1H-MoSe₂ with a vacancy of one Mo and three of its Se neighbours (cut from the upper face) (the metal changes)", "Rh through openings in monolayer 1H-MoSe₂ (the opening changes)"], "method": "Plane-wave PAW DFT in our DFT code, with a smooth cutoff about 450 eV, Gaussian smearing of 0.01 eV, a dipole correction and a search for lower electronic states at each minimum and top. Structures, and every value that names no other method, are from r²SCAN+rVV10 on Γ alone, at its own lattice constant. The values of HSE06+rVV10, rev-vdW-DF2, RPBE are single points at those structures, and not their own minima or saddles. HSE06's rVV10 has our DFT code's own fitted damping. RPBE has no dispersion. Each value under energies includes the change that r²SCAN+rVV10 gave on a Γ-centred 3×3 k-mesh. The periodic cell is neutral, with one guest, and the sheet free-standing, with no substrate, metal film or field. Energies are static, with no zero-point or thermal terms, and with collinear spin and no spin–orbit coupling.", "search": "The learned potential PET-MAD-S 1.6 proposed the structures: it dropped the atom on up to ten spots of each face (or of one, where they're alike) and put it at 16 random places in the sheet, all within 2.5 Å of the defect's middle. The minima and tops given here were then relaxed in r²SCAN+rVV10, with every atom free and the cell fixed, the tops by a climbing elastic band. The atom was also dropped into the widest channel in r²SCAN+rVV10 itself. The path is the lowest over all those hops, which may be joined through copies by symmetry. Hops that looked far lower than the highest weren't climbed. No path was tried on which the atom stays behind in place of one of the sheet's, so a lower route may exist. Bands were split at their relaxed dips, which then count as stops.", "lab_check": "The barriers are unchecked, as we found no measured one for a metal's passage through a known opening. Against related measurements, mostly on supported sheets or bulk crystals, r²SCAN+rVV10 missed two of our marks. Taking a top under the free atom's energy plus 0.3 eV as passable, it gave 4 of 5 reported outcomes (3 of them inferred with DFT's help), but not the only one that was blocked, Au at bilayer silica. For K on graphene it gave a binding 46% (0.46 eV) stronger, and a height just over 7% lower, than those on graphite, against marks of 25% and 7%. It met our marks on 6 bond lengths in graphene's holes (1.2% off on average; 4 are EXAFS fits of N-doped carbon powders) and on adatoms' sites and magnetism (5 of 6 right, but not Co's site).", "known_errors": "The search can miss a lower path or minimum. A second one, with other random starts and twice the effort, moved 5 of 58 random cases' barriers by over 0.1 eV: one down by 0.4 eV (53%), and four up by 8 to 14%. Another learned potential led DFT to a barrier over 0.1 eV lower in 2 of 27 (by 4 to 5%), and to such a deeper minimum in 1 of 28 (by 7% of its binding). Cells about twice as large moved 10 barriers by 0.05 eV on average (1.5% of their mean, but 45% of the smallest), and their binding energies by up to 7%, though the cases that depend most on the k-mesh weren't among them. In 4 cases VASP, on the same structures, differed by up to 0.02 eV in the barrier (at most 8%) and up to 0.13 eV in the binding energy (29% of that one).", "definitions": "A minimum counts if the guest has pulled none of the sheet's atoms from its place and lies within 3.3 Å of the defect's axis, or else only where no other was found. A landing is the lowest such one that an atom dropped from that side relaxed into, which can lie within the sheet, or at which the proposed paths stopped at over 2.2 Å from the middle on that side, if the way from there has the same top. A barrier is the path's top over that landing, so it leaves out the energy to get away again afterwards. The binding energy is the free atom's and the empty sheet's, less that of the deepest minimum that counts, which needn't lie on the path. A height is over the sheet's middle plane, as that lies about the atom. The solid metal is fcc Rh.", "empty_sheet": {"cell": "Mo26Se51", "unstrained_lattice_constant_A": 3.304, "faces_are_alike": false, "widest_straight_channel_radius_to_the_nuclei_A": 1.8, "cell_moment_muB": {"r²SCAN+rVV10": 0.0, "HSE06+rVV10": 0.0, "rev-vdW-DF2": 0.0, "RPBE": 0.0}, "highest_filled_and_lowest_empty_level_from_the_upper_vacuum_eV": {"r²SCAN+rVV10": [-5.38, -4.5], "HSE06+rVV10": [-5.7, -4.41]}, "about": "This is the lowest form that was found from starts near the plain cut. One whose atoms have hopped to other sites could be lower.", "largest_move_as_the_opening_relaxed_A": 2.61, "rebuilt": "Its lowest form that was found, which is used here, has moved one Se from a height of -1.7 to 0.9 Å."}, "free_atom_moment_muB": {"r²SCAN+rVV10": 3.0, "HSE06+rVV10": 3.0, "rev-vdW-DF2": 3.0, "RPBE": 3.0}, "outcome": "The lowest drop from below turned the rebuilt opening over, by moving one of its atoms across the sheet. The guest can pass without that, so the lower landing is taken instead as another drop's minimum, which is 0.14 eV higher in r²SCAN+rVV10 on the coarser k-mesh. In r²SCAN+rVV10 the opening holds the atom 3.7 eV more tightly than the perfect sheet does, so getting away costs more than passing.", "energies": {"barrier_from_above_eV": {"r²SCAN+rVV10": 0.28, "HSE06+rVV10": 0.25, "rev-vdW-DF2": 0.27, "RPBE": 0.19}, "barrier_from_below_eV": {"r²SCAN+rVV10": 0.16, "HSE06+rVV10": 0.11, "rev-vdW-DF2": 0.08, "RPBE": 0.08}, "binding_energy_eV": {"r²SCAN+rVV10": 6.43, "HSE06+rVV10": 5.99, "rev-vdW-DF2": 6.73, "RPBE": 5.76}, "top_over_the_free_atom_eV": {"r²SCAN+rVV10": -6.15, "HSE06+rVV10": -5.74, "rev-vdW-DF2": -6.46, "RPBE": -5.57}, "deepest_minimum_over_the_solid_metal_eV": {"r²SCAN+rVV10": -0.65}, "top_over_the_solid_metal_eV": {"r²SCAN+rVV10": -0.37}, "deepest_minimum_over_an_adatom_on_the_perfect_sheet_eV": {"r²SCAN+rVV10": -3.74, "HSE06+rVV10": -3.57, "rev-vdW-DF2": -3.73, "RPBE": -3.65}, "top_over_an_adatom_on_the_perfect_sheet_eV": {"r²SCAN+rVV10": -3.46, "HSE06+rVV10": -3.32, "rev-vdW-DF2": -3.45, "RPBE": -3.46}}, "agreement": {"barrier_from_above": "The 4 functionals span 0.09 eV (32% of r²SCAN+rVV10's value), and agree on the sign.", "binding_energy": "The 4 functionals span 0.97 eV (15% of r²SCAN+rVV10's value), and agree on the sign.", "top_over_the_free_atom": "The 4 functionals span 0.89 eV (14% of r²SCAN+rVV10's value), and agree on the sign."}, "landing_from_above": {"height_A": 0.05, "nearest_neighbours_A": {"Se": [2.39, 2.39, 2.44], "Mo": [2.78, 2.78]}, "guest_hirshfeld_moment_muB": 0.03, "guest_bader_charge_e": -0.12, "largest_move_of_a_sheet_atom_A": 0.44, "cell_moment_muB": {"r²SCAN+rVV10": 1.0, "HSE06+rVV10": 1.0, "rev-vdW-DF2": 1.0, "RPBE": 1.0}, "highest_filled_and_lowest_empty_level_from_the_upper_vacuum_eV": {"r²SCAN+rVV10": [-5.35, -4.85], "HSE06+rVV10": [-5.64, -4.63]}}, "landing_from_below": {"height_A": -0.42, "nearest_neighbours_A": {"Se": [2.39, 2.41, 2.41], "Mo": [2.92, 2.92]}, "guest_hirshfeld_moment_muB": 0.34, "guest_bader_charge_e": -0.14, "largest_move_of_a_sheet_atom_A": 0.83, "cell_moment_muB": {"r²SCAN+rVV10": 3.0, "HSE06+rVV10": 3.0, "rev-vdW-DF2": 3.0, "RPBE": 3.0}, "highest_filled_and_lowest_empty_level_from_the_upper_vacuum_eV": {"r²SCAN+rVV10": [-5.32, -4.96], "HSE06+rVV10": [-5.66, -4.86]}}, "top_of_the_path": {"height_A": -0.21, "nearest_neighbours_A": {"Se": [2.39, 2.39, 2.4]}, "guest_hirshfeld_moment_muB": 0.02, "guest_bader_charge_e": -0.12, "largest_move_of_a_sheet_atom_A": 0.7, "cell_moment_muB": {"r²SCAN+rVV10": 1.0, "HSE06+rVV10": 1.0, "rev-vdW-DF2": 3.0, "RPBE": 3.0}, "highest_filled_and_lowest_empty_level_from_the_upper_vacuum_eV": {"r²SCAN+rVV10": [-5.35, -5.03], "HSE06+rVV10": [-5.75, -4.9]}, "energy_of_bending_the_sheet_alone_eV": 1.13}, "path": {"about": "From above to below, in r²SCAN+rVV10, without the finer mesh. Energies count from the landing from above, and the images' include the smearing's entropy.", "steps": [{"minimum_eV": 0.0, "height_A": 0.05, "nearest_neighbours_A": {"Se": [2.39, 2.39, 2.44], "Mo": [2.78, 2.78]}}, {"hop": "climbed", "top_eV": 0.29, "images_height_A": [0.05, -0.05, -0.21, -0.37, -0.42], "images_eV": [0.0, 0.13, 0.29, 0.19, 0.14], "images_cell_moment_muB": [1.0, 1.0, 1.0, 3.0, 3.0]}, {"minimum_eV": 0.14, "height_A": -0.42, "nearest_neighbours_A": {"Se": [2.39, 2.41, 2.41], "Mo": [2.92, 2.92]}}], "crosses_this_far_from_the_axis_A": 0.3}, "structures": {"about": "Cartesian positions in Å, from r²SCAN+rVV10, of the guest and of 24 of the sheet's atoms about its way.", "cell": [[14.866, 8.583, 0.0], [-14.866, 8.583, 0.0], [0.0, 0.0, 17.0]], "empty": ["Mo 3.38 0.04 -0.09", "Se 4.93 -0.96 1.61", "Se 4.98 -0.91 -1.74", "Se -3.30 1.85 1.64", "Se -3.29 1.95 -1.73", "Se 1.49 -0.78 -1.33", "Mo -1.69 2.83 -0.02", "Se 0.00 1.38 0.90", "Se -1.67 4.69 1.64", "Se -1.63 4.73 -1.67", "Mo 1.69 2.83 -0.02", "Se 3.30 1.85 1.64", "Se 3.29 1.95 -1.73", "Se 1.67 4.68 1.64", "Se 1.63 4.73 -1.67", "Mo -1.67 -2.89 -0.21", "Se 0.00 -3.60 1.54", "Se 0.00 -3.84 -1.81", "Mo 1.67 -2.88 -0.21", "Se 3.24 -3.75 1.56", "Se -3.24 -3.75 1.56", "Se -4.93 -0.96 1.61", "Mo -3.38 0.04 -0.09", "Se -1.49 -0.77 -1.32"], "landing_from_above": ["Rh 0.00 -0.59 0.01", "Mo 3.27 -0.02 -0.14", "Se 4.86 -0.96 1.58", "Se 4.96 -0.92 -1.75", "Se -3.27 1.80 1.63", "Se -3.23 1.94 -1.70", "Se 1.61 -0.85 -1.74", "Mo -1.64 2.82 0.01", "Se 0.00 1.48 1.31", "Se -1.66 4.68 1.68", "Se -1.61 4.72 -1.64", "Mo 1.64 2.82 0.01", "Se 3.27 1.80 1.63", "Se 3.23 1.94 -1.70", "Se 1.66 4.68 1.68", "Se 1.61 4.72 -1.64", "Mo -1.68 -2.79 -0.22", "Se 0.00 -3.50 1.50", "Se 0.00 -3.83 -1.81", "Mo 1.68 -2.79 -0.22", "Se 3.23 -3.71 1.54", "Se -3.23 -3.71 1.54", "Se -4.86 -0.96 1.59", "Mo -3.27 -0.03 -0.14", "Se -1.61 -0.85 -1.74"], "landing_from_below": ["Rh 0.00 0.35 -0.32", "Mo 3.27 -0.02 -0.13", "Se 4.87 -0.96 1.58", "Se 4.94 -0.92 -1.75", "Se -3.26 1.82 1.62", "Se -3.21 1.93 -1.69", "Se 1.56 -0.83 -1.72", "Mo -1.58 2.78 0.05", "Se 0.00 1.71 1.65", "Se -1.67 4.70 1.68", "Se -1.60 4.68 -1.62", "Mo 1.57 2.78 0.05", "Se 3.26 1.81 1.62", "Se 3.21 1.93 -1.69", "Se 1.67 4.70 1.68", "Se 1.60 4.68 -1.62", "Mo -1.61 -2.82 -0.20", "Se 0.00 -3.60 1.54", "Se 0.00 -3.83 -1.81", "Mo 1.61 -2.82 -0.20", "Se 3.22 -3.72 1.54", "Se -3.22 -3.72 1.54", "Se -4.87 -0.96 1.58", "Mo -3.27 -0.02 -0.13", "Se -1.56 -0.82 -1.72"], "top_of_the_path": ["Rh 0.01 -0.02 -0.19", "Mo 3.24 -0.04 -0.13", "Se 4.86 -0.96 1.58", "Se 4.95 -0.92 -1.75", "Se -3.26 1.80 1.63", "Se -3.21 1.92 -1.68", "Se 1.59 -0.86 -1.78", "Mo -1.60 2.79 0.05", "Se 0.00 1.62 1.55", "Se -1.67 4.69 1.69", "Se -1.60 4.69 -1.62", "Mo 1.60 2.79 0.04", "Se 3.26 1.80 1.62", "Se 3.21 1.92 -1.69", "Se 1.67 4.69 1.69", "Se 1.60 4.69 -1.62", "Mo -1.67 -2.80 -0.23", "Se 0.00 -3.54 1.50", "Se 0.00 -3.81 -1.83", "Mo 1.67 -2.80 -0.24", "Se 3.22 -3.70 1.54", "Se -3.23 -3.70 1.55", "Se -4.86 -0.96 1.59", "Mo -3.24 -0.04 -0.12", "Se -1.58 -0.86 -1.77"]}, "run_times": ["relaxation with r²SCAN+rVV10 in our DFT code (3 atoms): 7 s on 8 vCPUs (AMD EPYC).", "starting structures, relaxed by the learned potential PET-MAD-S 1.6 (77 atoms): 65 s on 4 vCPUs (AMD EPYC).", "r²SCAN+rVV10 relaxations in our DFT code, with searches for lower electronic states, 30 runs (77 to 78 atoms): 201 to 2,978 s each on 16 vCPUs (AMD EPYC, Intel Xeon, Intel Xeon 6975P-C).", "a search for resting places and paths, by the learned potential PET-MAD-S 1.6 (78 atoms): 226 s on 8 vCPUs (AMD EPYC).", "r²SCAN+rVV10 climbing elastic band in our DFT code, with a search for lower electronic states at its top (78 atoms): 1,771 s on 16 vCPUs (AMD EPYC).", "single points in our DFT code, with searches for lower electronic states, by r²SCAN+rVV10, rev-vdW-DF2, RPBE, 5 runs (1 to 78 atoms): 60 to 4,144 s each on 16 vCPUs (AMD EPYC, AMD EPYC 9755, Intel Xeon 6975P-C).", "HSE06+rVV10 single point in our DFT code, started from r²SCAN+rVV10's, with searches for lower electronic states, 3 runs (1 to 78 atoms): 14 to 182 s each on one H200.", "HSE06+rVV10 single point in our DFT code, started from r²SCAN+rVV10's, with searches for lower electronic states, 2 runs (78 atoms): 119 to 143 s each on one H100.", "single points in our DFT code, with searches for lower electronic states, by r²SCAN+rVV10 (77 atoms): 733 s on 16 vCPUs (Intel Xeon 6975P-C).", "r²SCAN+rVV10 relaxation of the solid metal in our DFT code (1 atoms): 10 s on 8 vCPUs (AMD EPYC)."]}